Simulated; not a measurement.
{"formula": "Ga2AsP", "space_group": "I-42d", "property": "point defect", "of": {"defect": "interstitial H"}, "method": {"name": "r²SCAN supercell at one k-point, searched from several starting structures in PBEsol, corrected for its size, and set against HSE06's band edges", "program": "VASP 6.6.1, with our DFT code for the band edges and the permittivity, and pydefect 0.10.1 for the correction", "known_error": "Hydrogen's levels were 0.07 eV from measured ones on average in eight semiconductors; formation energies were 0.5 eV off for Schottky and Frenkel pairs, nearly all in halides, and a like calculation of neutral oxygen vacancies was 0.8 eV off."}, "notes": ["Charges from +1 to −1 were calculated, in a supercell of 48 atoms whose images lie 10.4 Å apart. There, at one mean-value k-point, away from Γ, VASP relaxed eleven defect structures with PBEsol, and then, with r²SCAN, the best at each charge that the defect held. A relaxation stops, often at its first step in the second functional, once it is predicted to gain under 4 meV more in the first or 8 meV in the second, and that gain is counted. One that runs out of steps may have up to 50 meV left. The size correction (after Kumagai and Oba) uses a static permittivity of 12.3 to 12.4 by axis.", "H₂ is taken as no richer than at 1000 K and 1 bar, and all else is at 0 K.", "Only its likeliest places were calculated, so a lower one may have been missed. Only the nearest neighbours are listed, so longer bonds may be left out.", "The remaining notes are on the crystal's structure and ground state.", "The gap in r²SCAN is typically 20 to 30% too narrow, by our tests."], "values": {"host_band_gap_eV": 2.05, "stable_charges": [1, -1], "transition_levels": [{"charges": "+1/-1", "above_valence_band_eV": 1.04, "below_conduction_band_eV": 1.02}], "formation_energy_with_fermi_level_at_valence_band_top_eV": {"+1": 1.25, "0": 2.7, "-1": 3.32}, "formation_energy_with_fermi_level_in_mid_gap_eV": 2.28, "growth_for_these_energies": {"favours_the_defect": "most", "chemical_potentials_from_elements_at_0_K_eV": {"H": -0.71}, "in_equilibrium_with": ["H₂ gas at 1000 K and 1 bar"]}, "capture_of_a_carrier": {"charge_before": 0, "captures": "electron", "zero_phonon_line_eV": 1.43, "relaxation_energy_eV": 1.54, "mean_phonon_energy_meV": null, "huang_rhys_factor": null, "classical_barrier_to_nonradiative_capture_eV": null, "emission_peak_if_radiative_eV": null, "emission_width_at_300_K_eV": null}}, "structure": {"cell": {"a": 5.558, "c": 11.104}, "sites": [["Ga", "8d", 0.2621, 0.25, 0.125], ["As", "4a", 0, 0, 0], ["P", "4b", 0, 0, 0.5]], "relaxed_in": "r²SCAN", "starting_structure": "a calculated one from the Alexandria database"}, "ground_state": {"method": "r²SCAN", "program": "our DFT code", "energy_above_hull_meV_per_atom": 3, "magnetic_order": "none"}, "notes_on_the_results": {"notes": ["Aligned by the mean electrostatic potential, HSE06's valence-band top lies 0.20 eV below r²SCAN's, and its conduction-band bottom 0.22 eV above r²SCAN's, whose gap is 1.63 eV with the supercell's settings. Unless it is said below, a deep level stays put while those edges move, so its depth changes by that edge's shift.", "The level (+1/−1) takes more than one electron at once (negative U), and there the charge 0 lies 0.41 eV higher.", "At a charge of +1, it has 1 P at 1.40 Å. At a charge of −1, it has 2 Ga at 1.84 to 1.86 Å.", "At a charge of 0 the defect can capture an electron from the conduction-band bottom, which frees 1.43 eV. The atoms then rearrange, by 9.6 amu^½ Å in mass-weighted distance, and give 1.54 eV to phonons, which is more than that, so it gives off no light. Of that relaxation, 0.06 eV is the correction for the cell's size, mostly for the ions' polarisation beyond it. The motion and its forces are only those within the cell. An atom moves by 1.5 Å or more, so that distance is too long if a like site lies nearer. By the forces that set off that motion, the phonons' mean energy is 35 meV, and so the Huang–Rhys factor is 44. The two states' parabolas cross 0.00 eV up, which is the classical barrier to capture without light. Any error in HSE06's gap passes into these energies. This capture is at the level (0/−1), 0.63 eV above the valence-band top and 1.43 eV below the conduction-band bottom. That isn't among the levels above, since the state at a charge of 0 misses being stable by 0.41 eV where it comes nearest. In that state, with one unpaired electron and 68% of the atoms' spin on one Ga and one P, it has 1 P at 1.55 Å and 1 Ga at 1.72 Å. One pair of parabolas doesn't describe so long a move, so the phonons' energy, the Huang–Rhys factor and the barrier can't be trusted. In our tests in GaN, this method's emission peaks were 0.15 to 0.9 eV too low.", "The remaining notes are on the crystal's structure and ground state.", "An estimate puts this formula's other structure higher. It rests on a stored DFT result in our DFT code's r²SCAN+rVV10, shifted by a fit to the scale of our DFT code's r²SCAN. Only the shift depends on a structure that a learned potential relaxed."]}, "run_times": {"this_property": ["Our DFT code, r²SCAN single point (8 atoms, 75 k-points): 8 s on 4 vCPUs (Intel Xeon).", "Our DFT code, HSE06 single point with band energies (8 atoms, 75 k-points, bands at 3 k-points): 26 s on 16 vCPUs (AMD EPYC).", "Our DFT code, r²SCAN single point with band energies (8 atoms, 147 k-points, bands at 4 k-points): 10 s on 4 vCPUs (Intel Xeon).", "Our DFT code, r²SCAN DFPT Γ-point phonons, permittivity and Born charges with their ground state (8 atoms, 5×5×5 k-mesh, 8×8×8 k-mesh for the density and further k-points of its own for the field's response): 42 s on 16 vCPUs (AMD EPYC).", "pydefect, finite-size charge corrections, 13 runs: 2 to 4 s each on 4 vCPUs, summing to 33 s.", "Its runs, timed or not, include those on the perfect crystal, and any on an element, but not those behind its hull of competing phases."]}}